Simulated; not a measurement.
{"formula": "ScHfWO6", "space_group": "P4_2nm", "property": "effective masses", "method": {"name": "r²SCAN+U without spin–orbit coupling or phonons, as the bare bands' conductivity masses, averaged over each edge's carriers at 300 K", "program": "The DFT code and BoltzTraP2 26.3.1"}, "notes": ["A carrier's mass is the harmonic mean over directions.", "The distance to the next band is the least at one k-point, among the states within 0.1 eV of the edge.", "The masses are averaged over magnetic domains.", "Spin–orbit coupling on its heavy atoms can change the masses markedly.", "The moments are held in their order, which a real crystal may have lost at 300 K. Another order, even of nearly the same energy, can halve or double a heavy mass.", "These masses can depend strongly on the U, and with the same U two codes differed by a quarter in one of our tests. Real carriers in such a crystal may hop as small polarons, which are left out.", "The remaining notes are on the crystal's structure and ground state.", "The gap in r²SCAN+U may be too narrow, but a U on Mo or W can also open a gap in a crystal that is really a metal.", "The magnetic orders were compared without spin–orbit coupling, which is strong on W, and can change which is lowest.", "r²SCAN+U can choose the wrong magnetic order, or give one to a crystal that really has none.", "A U can give moments to a compound with one d electron that really has none, as it does the metal SrVO₃, and VO₂, whose ions really pair."], "caution": "Some of these results are doubtful; see the notes after them.", "structure": {"cell": {"a": 4.743, "c": 9.585}, "sites": [["Sc", "2a", 0, 0, 0], ["Hf", "2a", 0, 0, 0.3393], ["W", "2a", 0, 0, 0.67], ["O", "4c", 0.1912, 0.1912, 0.5079], ["O", "4c", 0.1934, 0.1934, 0.8303], ["O", "4c", 0.2123, 0.2123, 0.1732]], "relaxed_in": "r²SCAN+U (U = 3 eV on W)", "starting_structure": "a calculated one from the Alexandria database"}, "values": {"electron_mass_mₑ": 2.9, "electron_masses_by_direction_mₑ": {"in the ab plane": 4.3, "along c": 1.8}, "electron_density_of_states_mass_mₑ": 4.0, "effective_density_of_conduction_states_at_300_K_per_cm3": 2e+20, "distance_to_the_next_conduction_band_of_its_spin_eV": 0.0, "hole_mass_mₑ": 16, "hole_masses_by_direction_mₑ": {"in the ab plane": 14, "along c": 22}, "hole_density_of_states_mass_mₑ": 15, "effective_density_of_valence_states_at_300_K_per_cm3": 1.5e+21, "distance_to_the_next_valence_band_of_its_spin_eV": 0.0}, "ground_state": {"method": "r²SCAN+U", "program": "dft", "energy_above_hull_meV_per_atom": 33, "magnetic_order": "antiferromagnetic"}, "notes_on_the_results": {"notes": ["The magnetic cell is twice as large as the crystal's primitive cell. That folds the bands, so the next band can be the same one, brought from another wavevector."], "on_the_method": {"known_error": "We have no test on magnets or on bands as narrow as its holes', whose masses depend strongly on the functional and the U, and whose real carriers often hop as small polarons."}}, "run_times": {"this_property": ["r²SCAN+U single point with band energies, 6 runs (36 atoms, 96 k-points, spin-polarised): from 88 s (bands at 2 k-points) to 7.1 min (bands at 320 k-points) on 16 vCPUs (AMD EPYC), summing to 29 min.", "BoltzTraP2, band interpolation and Boltzmann transport (36 atoms, 12 bands, 520 irreducible k-points): 6 s on 4 vCPUs (AMD EPYC).", "Together these used 7.7 vCPU-hours."]}}